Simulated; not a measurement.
{"formula": "Li4MnO4", "space_group": "P-1", "property": "effective masses", "method": {"name": "r²SCAN+U without spin–orbit coupling or phonons, as the bare bands' conductivity masses, averaged over each edge's carriers at 300 K", "program": "The DFT code and BoltzTraP2 26.3.1"}, "notes": ["A carrier's mass is the harmonic mean over directions.", "The distance to the next band is the least at one k-point, among the states within 0.1 eV of the edge.", "A density-of-states mass is that of one band with both spins which would hold as many carriers.", "The moments are held in their order, which a real crystal may have lost at 300 K. Another order, even of nearly the same energy, can halve or double a heavy mass.", "Values are capped at 50 mₑ. A heavier mass is only rough, and the interpolation's noise can make it far too light.", "These masses can depend strongly on the U, and with the same U two codes differed by a quarter in one of our tests. Real carriers in such a crystal may hop as small polarons, which are left out.", "The remaining notes are on the crystal's structure and ground state.", "In our tests on oxides, the gap in r²SCAN with a U missed measured ones by 0.5 eV on average, and was about as often too wide as too narrow.", "r²SCAN+U can choose the wrong magnetic order, or give one to a crystal that really has none."], "caution": "Some of these results are doubtful; see the notes after them.", "values": {"electron_mass_mₑ": 1.6, "electron_masses_by_direction_mₑ": {"at 5° from a": 0.71, "at 5° from the normal to the ab plane": 2.1, "at 3° from the normal to the ac plane": "over 50"}, "electron_density_of_states_mass_mₑ": 2.1, "effective_density_of_conduction_states_at_300_K_per_cm3": 7.6e+19, "conduction_bottom_at": "Γ", "distance_to_the_next_conduction_band_of_its_spin_eV": 0.2, "distance_to_the_conduction_bottom_of_the_other_spin_eV": 1.61, "hole_mass_mₑ": 3.1, "hole_masses_by_direction_mₑ": {"at 5° from [01−1]": 1.7, "at 8° from a": 4.0, "at 22° from [1−1−1]": 8.1}, "hole_density_of_states_mass_mₑ": 2.2, "effective_density_of_valence_states_at_300_K_per_cm3": 7.9e+19, "valence_top_at": "Γ", "distance_to_the_next_valence_band_of_its_spin_eV": 0.2, "distance_to_the_valence_top_of_the_other_spin_eV": 0.52}, "structure": {"cell": {"a": 4.878, "b": 5.112, "c": 7.586, "alpha": 81.67, "beta": 73.75, "gamma": 63.5}, "sites": [["Li", "2i", 0.2577, -0.0304, 0.4339], ["Li", "2i", 0.2466, 0.2754, 0.0409], ["Li", "2i", 0.4142, 0.5874, 0.2016], ["Li", "2i", 0.2348, 0.4765, 0.5386], ["Mn", "2i", 0.1663, 0.9965, 0.8024], ["O", "2i", -0.0015, 1.2492, 0.625], ["O", "2i", 0.1479, 0.7175, 1.0055], ["O", "2i", 0.6302, 0.2931, 0.3611], ["O", "2i", 0.5057, -0.0603, 0.1877]], "relaxed_in": "r²SCAN+U (U = 1.7 eV on Mn)", "starting_structure": "a guess, made by putting other elements into a known structure and scaling its cell"}, "ground_state": {"method": "r²SCAN+U", "program": "dft", "energy_above_hull_meV_per_atom": 116, "magnetic_order": "ferromagnetic", "kind_of_order_is_decided_in_this_method": false}, "notes_on_the_results": {"notes": ["Electrons, whose edge lies at Γ: 0.71 mₑ at 5° from a, 2.12 at 5° from the normal to the ab plane and 64 at 3° from the normal to the ac plane, with a harmonic mean of 1.58. Their density-of-states mass, that of one band with both spins which would hold as many carriers as all their valleys do, is 2.10 mₑ. At the edge's own wavevector, the next band of its spin lies 0.54 eV higher. Among the states within 0.1 eV of the edge, that vertical distance falls to about 0.20 eV. The other spin's edge lies about 1.61 eV higher.", "The gap of these bands, 1.17 eV, is well under HSE06's, 2.40, but HSE06 can overstate the gaps of such compounds, so either may be the nearer.", "The remaining notes are on the crystal's structure and ground state.", "The crystal's relaxation moved far from the starting structure.", "The magnetic order is undecided, since the lowest states are too close to rank with confidence.", "The gap depends on the order: in r²SCAN+U and on the same k-points, another state, with opposed spins and no net moment, has a gap that is 0.16 eV wider."], "on_the_method": {"known_error": "We have no test on magnets or on bands as narrow as its holes', whose masses depend strongly on the functional and the U, and whose real carriers often hop as small polarons."}}, "run_times": {"this_property": ["r²SCAN+U single point with band energies, 5 runs (18 atoms, 256 k-points, spin-polarised): from 30 s (bands at 271 k-points) to 54 s (bands at 320 k-points) on 16 vCPUs (Intel Xeon), summing to 3.1 min.", "BoltzTraP2, band interpolation and Boltzmann transport (18 atoms, 5 bands, 712 irreducible k-points): 19 s on 4 vCPUs (Intel Xeon).", "Together these used 51 vCPU-minutes."]}}